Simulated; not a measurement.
{"formula": "Li2CaNiF6", "space_group": "R3", "property": "effective masses", "method": {"name": "r²SCAN+U without spin–orbit coupling or phonons, as the bare bands' conductivity masses, averaged over each edge's carriers at 300 K", "program": "The DFT code and BoltzTraP2 26.3.1"}, "notes": ["A carrier's mass is the harmonic mean over directions.", "The distance to the next band is the least at one k-point, among the states within 0.1 eV of the edge.", "A density-of-states mass is that of one band with both spins which would hold as many carriers.", "The moments are held in their order, which a real crystal may have lost at 300 K. Another order, even of nearly the same energy, can halve or double a heavy mass.", "Values are capped at 50 mₑ. A heavier mass is only rough, and the interpolation's noise can make it far too light.", "These masses can depend strongly on the U, and with the same U two codes differed by a quarter in one of our tests. Real carriers in such a crystal may hop as small polarons, which are left out.", "Coordinates of k are in the reciprocal axes of the conventional cell.", "The remaining notes are on the crystal's structure and ground state.", "In our tests on five chlorides and bromides, the gap in r²SCAN with a U was up to 1.5 eV too narrow. We have tested no fluoride, whose gap may be several eV too narrow.", "r²SCAN+U can choose the wrong magnetic order, or give one to a crystal that really has none."], "caution": "Some of these results are doubtful; see the notes after them.", "structure": {"cell": {"a": 5.212, "c": 14.189}, "sites": [["Li", "3a", 0, 0, 0], ["Li", "3a", 0, 0, 0.4896], ["Ca", "3a", 0, 0, 0.2106], ["Ni", "3a", 0, 0, 0.6987], ["F", "9b", 0.0088, 0.3446, 0.7675], ["F", "9b", 0.0194, 0.6235, 0.2738]], "relaxed_in": "r²SCAN+U (U = 2.4 eV on Ni)", "starting_structure": "a calculated one from the Alexandria database"}, "values": {"electron_mass_mₑ": "over 50", "electron_masses_by_direction_mₑ": {"in the ab plane": "over 50", "along c": "over 50"}, "electron_density_of_states_mass_mₑ": 34, "effective_density_of_conduction_states_at_300_K_per_cm3": 5e+21, "conduction_bottom_at": "zone-boundary point k = (0, 0.5, 1)", "distance_to_the_next_conduction_band_of_its_spin_eV": 0.0, "distance_to_the_conduction_bottom_of_the_other_spin_eV": 1.03, "hole_mass_mₑ": 29, "hole_masses_by_direction_mₑ": {"in the ab plane": 35, "along c": 21}, "hole_density_of_states_mass_mₑ": 29, "effective_density_of_valence_states_at_300_K_per_cm3": 4e+21, "valence_top_at": "zone-boundary point k = (0, 0.5, 1)", "distance_to_the_next_valence_band_of_its_spin_eV": 0.0, "distance_to_the_valence_top_of_the_other_spin_eV": 0.2}, "ground_state": {"method": "r²SCAN+U", "program": "dft", "energy_above_hull_meV_per_atom": 56, "magnetic_order": "ferromagnetic", "kind_of_order_is_decided_in_this_method": false}, "notes_on_the_results": {"notes": ["Electrons, whose edge lies at the zone-boundary point k = (0, 0.5, 1): 83 mₑ in the ab plane and 100 along c, with a harmonic mean of 88. Their density-of-states mass, that of one band with both spins which would hold as many carriers as all their valleys do, is 34.2 mₑ. At the edge's own wavevector, the next band of its spin lies 0.04 eV higher. Among the states within 0.1 eV of the edge, that vertical distance falls to zero. The other spin's edge lies about 1.03 eV higher.", "The remaining notes are on the crystal's structure and ground state.", "The magnetic order is undecided, since the lowest states are too close to rank with confidence."], "on_the_method": {"known_error": "We have no test on magnets or on bands as narrow as its electrons' and holes', whose masses depend strongly on the functional and the U, and whose real carriers often hop as small polarons."}}, "run_times": {"this_property": ["r²SCAN+U single point with band energies, 5 runs (10 atoms, 8×8×8 k-mesh, spin-polarised): from 8 s (bands at 2 k-points) to 19 s (bands at 78 k-points) on 16 vCPUs, summing to 70 s.", "BoltzTraP2, band interpolation and Boltzmann transport (10 atoms, 7 bands, 301 irreducible k-points): 6 s on 4 vCPUs (AMD EPYC).", "Together these used 19 vCPU-minutes."]}}